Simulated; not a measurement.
{"formula": "Ca2VO4", "space_group": "P2_1/c", "property": "refractive index and optical absorption", "method": {"name": "r²SCAN+U by independent particles, moved to HSE06's gap, without excitons, local fields, phonons or spin–orbit coupling", "program": "dft", "known_error": "We have no test on magnets, and in our tests on 54 other crystals with direct gaps over 1.2 eV, it missed the refractive index measured below the gap by 3% on average."}, "notes": ["The onsets share the error of HSE06's gap. In our tests on seven magnetic oxides of Ti or V, HSE06's gap was 0.9 to 2.2 eV wider than the measured one.", "Coordinates of k are in the reciprocal axes of the conventional cell.", "The remaining notes are on the crystal's structure and ground state.", "r²SCAN+U can choose the wrong magnetic order, or give one to a crystal that really has none.", "A U can give moments to a compound with one d electron that really has none, as it does the metal SrVO₃, and VO₂, whose ions really pair."], "caution": "Some of these results are doubtful; see the notes after them.", "values": {"refractive_index_at_long_wavelengths": 1.92, "electronic_permittivity": 3.67, "refractive_index_at_589_nm": 1.96, "refractive_index_at_589_nm_by_polarisation": {"at 13° from c": 1.9, "at 37° from a": 1.98, "along b": 2.01}, "birefringence_at_long_wavelengths": 0.097, "birefringence_at_589_nm": 0.108, "abbe_number": 23, "onset_of_direct_absorption_at_1_per_μm_eV": 2.89, "onset_above_band_gap_eV": 0.08, "onset_of_direct_absorption_at_10_per_μm_eV": 5.87, "direct_absorption_at_589_nm_per_μm": 0, "efficiency_of_an_ideal_solar_cell_0.5_μm_thick_by_direct_absorption_percent": 3.9}, "structure": {"cell": {"a": 5.655, "b": 6.878, "c": 10.428, "beta": 114.37}, "sites": [["Ca", "4e", 0.0054, 0.0079, 0.2102], ["Ca", "4e", 0.271, 0.6406, 0.0576], ["V", "4e", 0.3741, 0.2049, 0.0847], ["O", "4e", 0.1412, 0.1639, 0.6356], ["O", "4e", 0.2601, 0.5287, 0.5352], ["O", "4e", 0.2974, 0.15, 0.4254], ["O", "4e", 0.3053, 0.7412, 0.286]], "relaxed_in": "r²SCAN+U (U = 1 eV on V)", "starting_structure": "a guess, made by putting other elements into another crystal's structure, and relaxing or resizing it with learned potentials"}, "ground_state": {"method": "r²SCAN+U", "program": "dft", "energy_above_hull_meV_per_atom": 45, "magnetic_order": "antiferromagnetic"}, "notes_on_the_results": {"notes": ["Every transition is moved up by 1.60 eV, which makes the least direct gap 2.87 eV, as in HSE06. The band gap in HSE06 is 2.81 eV, and without phonons nothing is absorbed between the two.", "The transition across r²SCAN+U's least direct gap, at the zone-boundary point k = (0, 0, 0.5), is forbidden or nearly so: its Kane energy 2|p|²/m is under 0.01 eV. No transition at that point up to 3.0 eV higher has a mean Kane energy of 1 eV.", "The polarisations' onsets lie close together: their spread, from where one reaches 1 per μm to where all do, is 0.05 eV.", "Up to 10 eV, the mean ε₂, smoothed by 0.1 eV, has peaks of 0.33 at 3.0 eV, 0.53 at 4.2 eV, 4.9 at 7.9 eV and 5.5 at 8.9 eV.", "Sunlight (AM1.5G) offers 3.0 mA/cm² above the band gap of 2.81 eV, of which a film 500 nm thick on a mirror, with no reflection at its front, absorbs 1.7 by direct transitions. With only the radiative loss of a perfect absorber with that gap, a film's efficiency would be 3.9%. That is as uncertain as the absorption near the edge.", "The shift exceeds the gap that it corrects, so the strength of the absorption near the edge is uncertain. Where that absorption is strong, the index is uncertain too, even at long wavelengths. In a magnet one shift for all transitions is crude, and those within an ion's own shell, which colour many such crystals, are missing.", "The remaining notes are on the crystal's structure and ground state.", "Another structure of this formula, one built by analogy with a form of Ca₂MnO₄, in space group I4_1/acd, lies 33 meV per atom below the crystal."]}, "run_times": {"this_property": ["HSE06 single point with band energies (28 atoms, 24 k-points, bands at 4 k-points, spin-polarised): 1.7 min on 16 vCPUs (AMD EPYC).", "r²SCAN+U single point with independent-particle optics (28 atoms, 112 k-points, 255 bands, k·p interpolation between the k-points, spin-polarised): 3.1 min on 16 vCPUs (AMD EPYC).", "r²SCAN+U single point with independent-particle optics (28 atoms, 112 k-points, 1 k-point for the optics, 96 empty bands, spin-polarised): 2.8 min on 16 vCPUs (AMD EPYC).", "Together these used 2.0 vCPU-hours."]}}